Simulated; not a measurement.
{"formula": "Ba3SrCa2S6", "space_group": "C2/m", "property": "band gap", "method": {"name": "HSE06, without phonons or spin–orbit coupling, but for the values that name the coupling", "program": "dft", "known_error": "In our tests on 150 semiconductors to which it gave 1 to 4 eV, HSE06 missed the measured gap by 0.3 eV on average, and was up to about 1 eV too narrow in ionic ones."}, "notes": ["Coordinates of k are in the reciprocal axes of the conventional cell."], "structure": {"cell": {"a": 7.446, "b": 12.893, "c": 7.492, "beta": 109.36}, "sites": [["Ba", "2a", 0, 0, 0], ["Ba", "4g", 0, 0.3343, 0], ["Sr", "2d", 0, 0.5, 0.5], ["Ca", "4h", 0, 0.167, 0.5], ["S", "4i", 0.2341, 0, 0.726], ["S", "8j", 0.2463, 0.3293, 0.727]], "relaxed_in": "r²SCAN+rVV10", "starting_structure": "a calculated one from the Alexandria database"}, "values": {"band_gap_eV": 3.08, "gap_type": "indirect", "valence_top_at": "Γ", "conduction_bottom_at": "zone-boundary point k = (0.5, 0.5, −0.5)", "least_direct_gap_eV": 3.49, "least_direct_gap_at": "zone-boundary point k = (0, 1, 0)", "band_gap_with_spin_orbit_eV": 3.06}, "ground_state": {"method": "r²SCAN+rVV10", "program": "dft", "energy_above_hull_meV_per_atom": 43, "band_gap_eV": 2.47, "magnetic_order": "none"}, "notes_on_the_results": {"notes": ["The gap with spin–orbit coupling is HSE06's, less the 0.02 eV that the coupling takes from the gap in r²SCAN on this structure."]}, "run_times": {"this_property": ["HSE06 single point with band energies, 2 runs (12 atoms, 3×3×3 k-mesh): 20 s (bands at 1 k-point) and 21 s (bands at 4 k-points) on 16 vCPUs (AMD EPYC).", "r²SCAN single point, 2 runs (12 atoms): 9 s (3×3×3 k-mesh) and 22 s (5×5×5 k-mesh) on 4 vCPUs (AMD EPYC).", "r²SCAN single point with band energies (12 atoms, 3×3×3 k-mesh, bands at 77 k-points): 11 s on 16 vCPUs (AMD EPYC).", "r²SCAN single point with band energies (12 atoms, 3×3×3 k-mesh, bands at 18 k-points): 12 s on 4 vCPUs (AMD EPYC).", "r²SCAN+SOC single point with band energies (12 atoms, 3×3×3 k-mesh, with a search for the band edges over many further k-points): 14 s on 16 vCPUs (AMD EPYC).", "Together these used 20 vCPU-minutes.", "Of these, the runs added for a study of the band edges with spin–orbit coupling (methods run: r²SCAN, r²SCAN+SOC) used 9.5 vCPU-minutes.", "A calculation may also rest on runs that weren't added for it."]}}